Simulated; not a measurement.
{"formula": "Cs3Ge9(NH3)2", "space_group": "P2_1/c", "property": "electric field gradients and quadrupole couplings", "method": {"name": "r²SCAN", "program": "dft", "known_error": "In our tests on 74 crystals, 83 quadrupole couplings of various elements lay typically 10% from the measured ones, and within 25% four times in five, though small ones can be far off."}, "notes": ["The gradients are for atoms at rest. Vzz is the tensor's principal value of largest size. A coupling is the size of eQVzz/h, for the isotope's tabulated quadrupole moment Q (Stone, IAEA, INDC(NDS)-0833, 2021). A site's number counts its element's sites in the structure's order.", "Our tests had no ²H, and no ¹⁴N in a molecule. Where water or a CH₃, NH₃ or NH₄ group turns, a measured coupling is an average, and can be far smaller.", "The remaining notes are on the crystal's structure and ground state.", "The gap in r²SCAN is typically 20 to 30% too narrow, by our tests."], "caution": "Some of these results are doubtful; see the notes after them.", "values": {"sites": {"Cs1": {"Vzz_1e21_V_per_m2": -2.91, "asymmetry": 0.63, "isotope": "133Cs", "quadrupole_coupling_size_MHz": 0.241, "highest_NQR_line_MHz": 0.049}, "Cs2": {"Vzz_1e21_V_per_m2": 4.16, "asymmetry": 0.94, "isotope": "133Cs", "quadrupole_coupling_size_MHz": 0.345, "highest_NQR_line_MHz": 0.067}, "Cs3": {"Vzz_1e21_V_per_m2": -2.91, "asymmetry": 0.83, "isotope": "133Cs", "quadrupole_coupling_size_MHz": 0.241, "highest_NQR_line_MHz": 0.048}, "Ge1": {"Vzz_1e21_V_per_m2": -6.13, "asymmetry": 0.1, "isotope": "73Ge", "quadrupole_coupling_size_MHz": 29.1, "highest_NQR_line_MHz": 4.84}, "Ge2": {"Vzz_1e21_V_per_m2": -5.48, "asymmetry": 0.92, "isotope": "73Ge", "quadrupole_coupling_size_MHz": 26.0, "highest_NQR_line_MHz": 4.02}, "Ge3": {"Vzz_1e21_V_per_m2": 5.64, "asymmetry": 0.94, "isotope": "73Ge", "quadrupole_coupling_size_MHz": 26.7, "highest_NQR_line_MHz": 4.11}, "Ge4": {"Vzz_1e21_V_per_m2": 6.03, "asymmetry": 0.83, "isotope": "73Ge", "quadrupole_coupling_size_MHz": 28.6, "highest_NQR_line_MHz": 4.49}, "Ge5": {"Vzz_1e21_V_per_m2": -6.27, "asymmetry": 0.88, "isotope": "73Ge", "quadrupole_coupling_size_MHz": 29.7, "highest_NQR_line_MHz": 4.63}, "Ge6": {"Vzz_1e21_V_per_m2": -5.51, "asymmetry": 0.56, "isotope": "73Ge", "quadrupole_coupling_size_MHz": 26.1, "highest_NQR_line_MHz": 4.24}, "Ge7": {"Vzz_1e21_V_per_m2": -5.11, "asymmetry": 0.96, "isotope": "73Ge", "quadrupole_coupling_size_MHz": 24.2, "highest_NQR_line_MHz": 3.72}, "Ge8": {"Vzz_1e21_V_per_m2": 1.53, "asymmetry": 0.55, "isotope": "73Ge", "quadrupole_coupling_size_MHz": 7.24, "highest_NQR_line_MHz": 1.18}, "Ge9": {"Vzz_1e21_V_per_m2": 5.42, "asymmetry": 0.76, "isotope": "73Ge", "quadrupole_coupling_size_MHz": 25.7, "highest_NQR_line_MHz": 4.07}, "N1": {"Vzz_1e21_V_per_m2": -7.52, "asymmetry": 0.03, "Vzz_axis": "at 67° to the line to its nearest atom, an H", "isotope": "14N", "quadrupole_coupling_size_MHz": 3.72, "highest_NQR_line_MHz": 2.81}, "N2": {"Vzz_1e21_V_per_m2": -7.37, "asymmetry": 0.05, "Vzz_axis": "at 66° to the line to its nearest atom, an H", "isotope": "14N", "quadrupole_coupling_size_MHz": 3.64, "highest_NQR_line_MHz": 2.78}, "H1": {"Vzz_1e21_V_per_m2": 3.52, "asymmetry": 0.11, "isotope": "2H", "quadrupole_coupling_size_MHz": 0.244, "highest_NQR_line_MHz": 0.189}, "H2": {"Vzz_1e21_V_per_m2": 3.57, "asymmetry": 0.11, "isotope": "2H", "quadrupole_coupling_size_MHz": 0.247, "highest_NQR_line_MHz": 0.192}, "H3": {"Vzz_1e21_V_per_m2": 3.55, "asymmetry": 0.11, "isotope": "2H", "quadrupole_coupling_size_MHz": 0.246, "highest_NQR_line_MHz": 0.191}, "H4": {"Vzz_1e21_V_per_m2": 3.52, "asymmetry": 0.12, "isotope": "2H", "quadrupole_coupling_size_MHz": 0.243, "highest_NQR_line_MHz": 0.189}, "H5": {"Vzz_1e21_V_per_m2": 3.48, "asymmetry": 0.11, "isotope": "2H", "quadrupole_coupling_size_MHz": 0.24, "highest_NQR_line_MHz": 0.187}, "H6": {"Vzz_1e21_V_per_m2": 3.37, "asymmetry": 0.11, "isotope": "2H", "quadrupole_coupling_size_MHz": 0.233, "highest_NQR_line_MHz": 0.181}}}, "structure": {"cell": {"a": 9.052, "b": 14.26, "c": 17.12, "beta": 118.3}, "sites": [["Cs", "4e", 0.1493, 0.4, 0.1077], ["Cs", "4e", 0.2554, 0.0297, 0.0133], ["Cs", "4e", 0.2806, 0.7304, 0.8427], ["Ge", "4e", 0.1446, 0.1267, 0.1954], ["Ge", "4e", 0.1561, 0.0721, 0.3421], ["Ge", "4e", 0.179, 0.2364, 0.8014], ["Ge", "4e", 0.2982, 0.2094, 0.4604], ["Ge", "4e", 0.3423, 0.643, 0.0998], ["Ge", "4e", 0.4046, 0.0273, 0.2976], ["Ge", "4e", 0.4302, 0.2138, 0.256], ["Ge", "4e", 0.474, 0.074, 0.4582], ["Ge", "4e", 0.4916, 0.205, 0.9043], ["N", "4e", 0.1074, 0.6299, 0.6038], ["N", "4e", 0.3187, 0.5392, 0.3246], ["H", "4e", 0.0306, 0.6777, 0.6107], ["H", "4e", 0.1605, 0.5911, 0.6605], ["H", "4e", 0.2021, 0.6679, 0.6031], ["H", "4e", 0.1908, 0.5414, 0.2912], ["H", "4e", 0.3575, 0.5628, 0.281], ["H", "4e", 0.3494, 0.4695, 0.3336]], "relaxed_in": "r²SCAN", "starting_structure": "a measured one from the Crystallography Open Database"}, "ground_state": {"method": "r²SCAN", "program": "dft", "energy_above_hull_meV_per_atom": 11, "magnetic_order": "none"}, "notes_on_the_results": {"notes": ["By Löwdin's projections, N1's p orbital along the axis of Vzz holds 1.73 electrons, and the two across it 1.31 each on average; N2's p orbital along the axis of Vzz holds 1.73 electrons, and the two across it 1.31 each on average. These counts move charge from anions to cations, so they compare only between sites with like neighbours, and to about 0.03 electron. In our tests such counts followed large changes of a gradient, but not always those of about 10%.", "Where the asymmetry is near 1, Vzz's sign and axis say little."]}, "run_times": {"this_property": ["r²SCAN single point with electric field gradients (80 atoms, 24 k-points): 1.7 min on 16 vCPUs (Intel Xeon).", "r²SCAN single point (80 atoms, 24 k-points): 2.7 min on 16 vCPUs (Intel Xeon).", "Together these used 70 vCPU-minutes."]}}